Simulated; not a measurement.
{"formula": "TlSrMnBr5", "space_group": "C2/c", "property": "magnetic ground state among collinear orders", "method": {"name": "r²SCAN+U+rVV10 (U = 1.7 eV on Mn)", "program": "dft", "known_error": "On oxides and halides with a U in our tests, it told rightly whether a magnet has a net moment or is an antiferromagnet in 158 of 184, missed measured ordered moments by 0.3 μB on average, and gave an order to 10 of 11 that really have none. Its competing phases and elements may have used any of our builds. Put on one zero, their energies agreed within 0.13 meV per atom in nine of ten, but about one magnetic run in fifty ended in another state."}, "notes": ["The moments are spins alone, and a site's is that within a sphere whose radius is about 0.4 of its atom's shortest bond.", "The values with spin–orbit coupling rest on a further run, with no atom moved and the spins started along c. All the others leave it out.", "In our tests on five chlorides and bromides, the gap in r²SCAN with a U was up to 1.5 eV too narrow.", "With spin–orbit coupling a gap in r²SCAN+U+rVV10 is usually too narrow, so it needn't be nearer the real one than the gap without."], "caution": "Some of these results are doubtful; see the notes after them.", "structure": {"cell": {"a": 9.415, "b": 12.825, "c": 10.271, "beta": 112.03}, "sites": [["Tl", "4e", 0, 0.3559, 0.25], ["Sr", "4a", 0, 0, 0], ["Mn", "4e", 0, 0.6798, 0.25], ["Br", "4e", 0, 0.109, 0.25], ["Br", "8f", 0.1364, 0.2089, 0.6326], ["Br", "8f", 0.1702, 0.4311, 0.952]], "relaxed_in": "r²SCAN+U+rVV10 (U = 1.7 eV on Mn)", "starting_structure": "a calculated one from the Alexandria database"}, "values": {"magnetic_order": "antiferromagnetic", "kind_of_order_is_decided_in_this_method": false, "net_moment_μB_per_formula_unit": 0.0, "site_moments_μB": {"Mn": [4.43, -4.43]}, "with_spin_orbit": {"sizes_of_spin_moments_μB": {"Mn": 4.43}}, "without_it_on_the_same_k_points": {"sizes_of_spin_moments_μB": {"Mn": 4.43}}, "list_of_orders": [{"order": "spins opposed in half of the Mn–Mn pairs at 5.80 Å and none at 6.90 Å", "energy_meV_per_magnetic_atom": -0.3}, {"order": "spins opposed in none of the Mn–Mn pairs at 5.80 Å and half at 6.90 Å", "energy_meV_per_magnetic_atom": -0.3}, {"order": "spins opposed in all of the Mn–Mn pairs at 5.80 Å and half at 6.90 Å", "energy_meV_per_magnetic_atom": -0.2}, {"order": "spins opposed in half of the Mn–Mn pairs at 5.80 Å and all at 6.90 Å", "energy_meV_per_magnetic_atom": -0.2}, {"order": "the ground state's order (spins opposed in all of the Mn–Mn pairs at 5.80 Å and all at 6.90 Å)", "energy_meV_per_magnetic_atom": -0.2}, {"order": "parallel spins", "energy_meV_per_magnetic_atom": 0}]}, "ground_state": {"method": "r²SCAN+U+rVV10", "program": "dft", "energy_above_hull_meV_per_atom": 90}, "notes_on_the_results": {"notes": ["By their coarse meshes of k-points, the list's energies can be several meV off.", "The lowest orders that were compared lie within 1 meV per magnetic atom of each other, so in this method the crystal would order only below about 10 K, if at all, unless other pairs of spins couple more strongly.", "The magnetic order is undecided, since the lowest states are too close to rank with confidence. One of them has a net moment of 5.0 μB per formula unit, and the values are for another. Spins are opposed in all of the Mn–Mn pairs at 5.80 Å and in all at 6.90 Å. The spins form alternating (001) layers, 4.8 Å apart.", "This is the lowest state found from nine collinear starts. The list's distances and energies, per Mn, are from rougher runs with fewer k-points, on the structure relaxed from parallel spins. With the full k-points, and relaxed only where that promised a gain, this state lies 0.2 meV per Mn below parallel spins. Relaxing this order promised next to no gain, so its structure is the one to which the parallel start relaxed. The order that is lowest in the list has no final run to set against this one, so the pattern of the opposed spins is in doubt. The gap depends on the order: in r²SCAN+U+rVV10 and on the same k-points, another state, with a net moment of 5.0 μB per formula unit, has a gap that is 0.07 eV narrower. The list leaves out further states, from −0.2 up."]}}